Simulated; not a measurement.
{"formula": "Sn2SeS3", "space_group": "R-3m", "property": "refractive index and optical absorption", "method": {"name": "r²SCAN+rVV10 by independent particles, moved to HSE06's gap, without excitons, local fields, phonons or spin–orbit coupling", "program": "dft", "known_error": "In our tests on 54 crystals with direct gaps over 1.2 eV, it missed the refractive index measured below the gap by 3% on average, while Abbe numbers were about a quarter too high, and absorption near the edge was often only half the measured."}, "notes": ["Local fields would lower the index and the absorption most for light polarised perpendicular to its layers. In our tests on four layered semiconductors, that index less the one within the layers was 0.2 to 0.6 too high, so a large birefringence may be half the real one, and a small one many times too small or of the wrong sign.", "The onsets share the error of HSE06's gap. In our tests on 150 semiconductors to which it gave 1 to 4 eV, HSE06 missed the measured gap by 0.3 eV on average, and was up to about 1 eV too narrow in ionic ones.", "The remaining notes are on the crystal's structure and ground state.", "The gap in r²SCAN+rVV10 is typically 20 to 30% too narrow, by our tests."], "caution": "Some of these results are doubtful; see the notes after them.", "structure": {"cell": {"a": 7.4, "c": 18.388}, "sites": [["Sn", "3a", 0, 0, 0], ["Sn", "9e", 0.5, 0, 0], ["Se", "6c", 0, 0, 0.2453], ["S", "18h", 0.1662, 0.8338, 0.5879]], "relaxed_in": "r²SCAN+rVV10", "starting_structure": "a calculated one from the Alexandria database"}, "values": {"refractive_index_at_long_wavelengths": 2.67, "electronic_permittivity": 7.12, "refractive_index_at_589_nm": 2.89, "refractive_index_at_589_nm_by_polarisation": {"across c": 2.95, "along c": 2.76}, "birefringence_at_long_wavelengths": 0.162, "birefringence_at_589_nm": 0.186, "abbe_number": null, "onset_of_direct_absorption_at_1_per_μm_eV": 2.34, "onset_above_band_gap_eV": 0.71, "onset_of_direct_absorption_at_10_per_μm_eV": 3.36, "direct_absorption_at_589_nm_per_μm": 0.48, "efficiency_of_an_ideal_solar_cell_0.5_μm_thick_by_direct_absorption_percent": 13.0}, "ground_state": {"method": "r²SCAN+rVV10", "program": "dft", "energy_above_hull_meV_per_atom": 8, "magnetic_order": "none"}, "notes_on_the_results": {"notes": ["Every transition is moved up by 0.52 eV, which makes the least direct gap 1.63 eV, as in HSE06. That is also its band gap.", "The transition across r²SCAN+rVV10's least direct gap, at Γ, is forbidden or nearly so: its Kane energy 2|p|²/m is under 0.01 eV. The first transition at that point whose mean Kane energy is 1 eV or more lies 1.13 eV higher.", "Direct absorption that is under 1 per μm, but can still matter in a thick piece, begins at the least direct gap of 1.63 eV.", "Some polarisation reaches 1 per μm at 2.31 eV, and at 2.41 eV all of them do, a spread of 0.10 eV. By axis, it is first reached at 2.31 eV across c and 2.41 eV along c.", "Up to 9 eV, the mean ε₂, smoothed by 0.1 eV, has peaks of 13 at 4.9 eV and 13 at 6.2 eV.", "Light of 589 nm lies above the direct gap, so the index there is the real part of a complex one, which we haven't tested and which can change fast with the wavelength. The mean index rises by 0.1633 from 656 to 486 nm, for an Abbe number of 11.6, which doesn't count, since the crystal absorbs at or near those wavelengths.", "Sunlight (AM1.5G) offers 24.6 mA/cm² above the band gap of 1.63 eV, of which a film 500 nm thick on a mirror, with no reflection at its front, absorbs 10.8. With only the radiative loss of a perfect absorber with that gap, a film's efficiency would be 13.0%.", "Spin–orbit coupling, which is left out, narrows the least direct gap by 0.10 eV, and may move the onsets by as much."]}, "run_times": {"this_property": ["HSE06 single point with band energies (12 atoms, 4×4×4 k-mesh, bands at 1 k-point): 24 s on 16 vCPUs (AMD EPYC).", "r²SCAN+rVV10 single point with independent-particle optics (12 atoms, 4×4×4 k-mesh, 116 bands, k·p interpolation between the k-points): 47 s on 4 vCPUs (AMD EPYC).", "r²SCAN+rVV10 single point with independent-particle optics (12 atoms, 4×4×4 k-mesh, 1 k-point for the optics, 19 empty bands): 23 s on 4 vCPUs (AMD EPYC).", "Together these used 11 vCPU-minutes."]}}